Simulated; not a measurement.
{"formula": "Zr6RuBr15", "space_group": "Im-3m", "property": "electric field gradients and quadrupole couplings", "method": {"name": "r²SCAN+rVV10", "program": "dft", "known_error": "In our tests on 74 crystals, none a known magnet or with a U, 83 quadrupole couplings lay typically 10% from the measured ones, but small ones can be far off, and in four salts with nearly degenerate d orbitals Fe's Mössbauer splittings were mostly 1.6 to 3 times too large."}, "notes": ["The gradients are for atoms at rest. Vzz is the tensor's principal value of largest size. A coupling is the size of eQVzz/h, for the isotope's tabulated quadrupole moment Q (Stone, IAEA, INDC(NDS)-0833, 2021). A site's number counts its element's sites in the structure's order.", "The gradients are those of the magnetic state, whose order, uneven filling of the orbitals or slight distortion can give a site a gradient or an asymmetry that the structure's symmetry forbids. Where it makes a site's atoms differ, the largest is given. An NQR line leaves out the hyperfine field of that order, which would split it.", "The remaining notes are on the crystal's structure and ground state.", "Without a U, r²SCAN+rVV10 can turn an insulating oxide or halide with moments into a metal.", "r²SCAN+rVV10 can give a metal moments that are too large, or that the real one lacks, and can choose the wrong order."], "caution": "Some of these results are doubtful; see the notes after them.", "structure": {"cell": {"a": 10.754}, "sites": [["Zr", "12e", 0.2384, 0, 0], ["Ru", "2a", 0, 0, 0], ["Br", "6b", 0, 0.5, 0.5], ["Br", "24h", 0, 0.2505, 0.2505]], "relaxed_in": "r²SCAN+rVV10", "starting_structure": "a guess, made by putting other elements into another crystal's structure, and relaxing or resizing it with learned potentials"}, "values": {"sites": {"Zr": {"Vzz_1e21_V_per_m2": -4.25, "asymmetry": 0.0, "isotope": "91Zr", "quadrupole_coupling_size_MHz": 18.1, "highest_NQR_line_MHz": 5.42}, "Ru": {"Vzz_1e21_V_per_m2": 0.0}, "Br1": {"Vzz_1e21_V_per_m2": 24.9, "asymmetry": 0.0, "Vzz_axis": "along ⟨100⟩ (towards a neighbouring Zr)", "isotope": "79Br", "quadrupole_coupling_size_MHz": 186, "highest_NQR_line_MHz": 93.0}, "Br2": {"Vzz_1e21_V_per_m2": -12.3, "asymmetry": 0.16, "Vzz_axis": "along ⟨100⟩", "isotope": "79Br", "quadrupole_coupling_size_MHz": 92.0, "highest_NQR_line_MHz": 46.2}}}, "ground_state": {"method": "r²SCAN+rVV10", "program": "dft", "energy_above_hull_meV_per_atom": 0, "magnetic_order": "ferromagnetic", "kind_of_order_is_decided_in_this_method": false}, "notes_on_the_results": {"notes": ["By Löwdin's projections, Br1's p orbital along the axis of Vzz holds 1.69 electrons, and the two across it 1.90 each on average; Br2's p orbital along the axis of Vzz holds 1.85 electrons, and the two across it 1.73 each on average. These counts move charge from anions to cations, so they compare only between sites with like neighbours, and to about 0.03 electron. In our tests such counts followed large changes of a gradient, but not always those of about 10%.", "At Zr, a coarser mesh of k-points may change the gradient by up to a quarter, or by 0.04 × 10²¹ V/m² where it is small.", "The remaining notes are on the crystal's structure and ground state.", "The magnetic order is undecided, since the lowest states are too close to rank with confidence.", "The ground state's Fermi level lies about 0.2 eV below a gap of about 1.0 eV, with 1 hole between them for every 22 atoms."]}, "run_times": {"this_property": ["r²SCAN+rVV10 single point with electric field gradients, 2 runs (22 atoms, spin-polarised): 49 s (6×6×6 k-mesh) and 50 s (7×7×7 k-mesh) on 16 vCPUs (Intel Xeon).", "r²SCAN+rVV10 single point (22 atoms, 6×6×6 k-mesh, spin-polarised): 46 s on 16 vCPUs (Intel Xeon).", "Together these used 39 vCPU-minutes."]}}